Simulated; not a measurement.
{"formula": "ZnS", "space_group": "R3m", "property": "point defect", "of": {"defect": "Cl on S's site", "site": ["S", "3a", 0, 0, 0.5834]}, "method": {"name": "HSE06 supercell at one k-point, with the atoms held where r²SCAN left them after a search in PBEsol, and corrected for its size", "program": "VASP 6.6.1, with our DFT code for the band gap and the permittivities, and pydefect 0.10.1 for the correction", "known_error": "Twenty donors' levels were 0.13 eV from measured ones on average, but the eight deeper than 0.1 eV were 0.3 off and the worst 1.2."}, "notes": ["Only the nearest neighbours are listed, so longer bonds may be left out.", "The remaining notes are on the crystal's structure and ground state.", "The gap in r²SCAN is typically 20 to 30% too narrow, by our tests."], "caution": "Some of these results are doubtful; see the notes after them.", "structure": {"cell": {"a": 3.807, "c": 46.802}, "sites": [["Zn", "3a", 0, 0, 0], ["Zn", "3a", 0, 0, 0.1334], ["Zn", "3a", 0, 0, 0.2667], ["Zn", "3a", 0, 0, 0.4001], ["Zn", "3a", 0, 0, 0.5335], ["S", "3a", 0, 0, 0.0499], ["S", "3a", 0, 0, 0.1833], ["S", "3a", 0, 0, 0.3166], ["S", "3a", 0, 0, 0.45], ["S", "3a", 0, 0, 0.5834]], "relaxed_in": "r²SCAN", "starting_structure": "a measured one from the Crystallography Open Database"}, "values": {"host_band_gap_eV": 3.42, "stable_charges": [1, -1], "further_charges_may_be_stable": true, "transition_levels": [{"charges": "+1/-1", "above_valence_band_eV": 3.38, "below_conduction_band_eV": 0.04}]}, "ground_state": {"method": "r²SCAN", "program": "our DFT code", "energy_above_hull_meV_per_atom": 0, "magnetic_order": "none"}, "notes_on_the_results": {"notes": ["Charges from +1 to −1 were calculated, in a supercell of 70 atoms whose images lie 10.1 Å apart. There, at one k-point, VASP relaxed twelve defect structures with PBEsol, and then, with r²SCAN, the best at each charge that the defect held. A relaxation stops, often at its first step in the second functional, once it is predicted to gain under 4 meV more in the first or 8 meV in the second, and that gain is counted. One that runs out of steps may have up to 50 meV left. The size correction (after Kumagai and Oba) uses a static permittivity of 8.3 to 8.7 by axis. Of three sites it is on the one that is lowest at a charge of +1, by 0.00 and 0.02 eV in PBEsol. Its other charges were started only there, and on another site its levels may differ. Of the five sites that S has, only three were calculated.", "VASP then ran HSE06 on three of the defect's structures and on the perfect cell, with the atoms held. Those are the states that were stable in r²SCAN or might become so, and the hybrid hasn't tested any other charge. The valence-band top is the perfect cell's highest level, moved by r²SCAN's step from its k-point to the true top, and the gap of 3.4 eV is HSE06's by our DFT code.", "As the Fermi level rises through the gap, the defect's charge goes from +1 to −1. (+1/−1) lies 3.38 eV above the valence-band top and 0.04 eV below the conduction-band bottom. It takes more than one electron at once, but there the charge 0 lies 0.01 eV higher by a hydrogen-like estimate, so near that a negative U isn't shown.", "Counting from the valence-band top, the study from r²SCAN's energies, in the same gap, has (+1/−1) at 3.28 eV.", "At a charge of +1, it has 4 Zn at 2.55 to 2.59 Å, where S had 4 Zn at 2.33 Å. At a charge of −1, it has 3 Zn at 2.31 to 2.62 Å, where S had 4 Zn at 2.33 Å, and lies 0.9 Å off the site, and one Zn atom has moved 1.1 Å off its site.", "The level (+1/−1) lies so near the conduction-band bottom that the charge −1 may not be stable. HSE06 often makes so wide a gap too narrow, by a few tenths of an eV or, in the widest, by over 2 eV, so levels may lie further from one edge or both than is given, and one just inside the true gap may be missed.", "Another form of this crystal is 2 meV per atom lower, so this one may be unstable to a distortion that this supercell can't hold."]}, "run_times": {"this_property": ["Our DFT code, r²SCAN single point (10 atoms, 64 k-points): 6 s on 4 vCPUs (Intel Xeon).", "Our DFT code, HSE06 single point (10 atoms, 64 k-points): 31 s on 16 vCPUs (Intel Xeon).", "Our DFT code, r²SCAN single point with band energies (10 atoms, 121 k-points, bands at 4 k-points): 17 s on 4 vCPUs (Intel Xeon).", "Our DFT code, r²SCAN DFPT Γ-point phonons, permittivity and Born charges with their ground state (10 atoms, 100 k-points, 240-point k-mesh for the field's response in a reduced basis): 8.2 min on 16 vCPUs (Intel Xeon).", "pydefect, finite-size charge corrections, 19 runs: 2 to 5 s each on 4 vCPUs (AMD EPYC), summing to 49 s.", "Its runs, timed or not, include those on the perfect crystal, and the semilocal search for the defect's structures."]}}